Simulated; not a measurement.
{"formula": "MoNi", "space_group": "P2_1/m", "property": "plasma frequency and Fermi velocity", "method": {"name": "r²SCAN", "program": "The DFT code and BoltzTraP2 26.3.1", "known_error": "In our tests on 28 metals, its plasma frequencies missed the measured ones by 13% in the median and were mostly too high, most of all in the magnets Fe and FeSn, at 1.7 and 2.6 times the measured."}, "notes": ["BoltzTraP2 interpolated the bands from 1104 irreducible k-points. The sums over the Fermi surface are at 300 K, without spin–orbit coupling. The plasma frequency is Drude's, unscreened. All electrons are taken to have one mean free path λ, which isn't calculated. Correlations that make electrons heavier are left out."], "values": {"plasma_frequency_eV": 5.58, "rms_fermi_velocity_1e5_m_per_s": 4.16, "resistivity_times_mean_free_path_1e-16_ohm_m2": 7.54, "lowest_plasma_frequency_eV": 3.99, "highest_plasma_frequency_eV": 7.14, "resistivity_times_mean_free_path_along_best_axis_1e-16_ohm_m2": 5.35, "resistivity_times_mean_free_path_along_worst_axis_1e-16_ohm_m2": 12.4}, "structure": {"cell": {"a": 2.586, "b": 4.212, "c": 4.749, "beta": 95.05}, "sites": [["Mo", "2e", 0.0826, 0.25, 0.3337], ["Ni", "2e", 0.4979, 0.25, 0.857]], "relaxed_in": "r²SCAN", "starting_structure": "a calculated one, made by putting other elements into a structure from the Materials Project or the Crystallography Open Database and relaxing it with the learned potential PET-OMat"}, "ground_state": {"method": "r²SCAN", "program": "dft", "energy_above_hull_meV_per_atom": 41, "magnetic_order": "none"}, "notes_on_the_results": {"notes": ["The plasma frequency is 7.14 eV along a, 5.13 along b and 3.99 normal to the ab plane, with a root mean square of 5.58. On their own k-mesh, these sums have 0.88 states per eV and atom at the Fermi level.", "The resistivity times λ is 5.35 × 10⁻¹⁶ Ω m² along a, 7.70 along b and 12.4 normal to the ab plane, with a harmonic mean of 7.54."]}, "run_times": {"this_property": ["r²SCAN single point with band energies, 2 runs (4 atoms, 792 k-points): 13 s (bands at 414 k-points) and 14 s (bands at 320 k-points) on 4 vCPUs (AMD EPYC).", "r²SCAN single point with band energies (4 atoms, 792 k-points, bands at 1,104 k-points): 8 s on 16 vCPUs (AMD EPYC).", "BoltzTraP2, band interpolation and Boltzmann transport, 2 runs (4 atoms, 6 bands): 8 s (414 irreducible k-points) and 10 s (1,104 irreducible k-points) on 4 vCPUs (AMD EPYC).", "Together these used 5.1 vCPU-minutes."]}}